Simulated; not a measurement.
{"formula": "NbSi", "space_group": "Cmcm", "property": "surface energy and work function", "of": {"face": "(0 1 0)", "termination": "Si, with Nb at 0.59 Å beneath it as cut"}, "method": {"name": "r²SCAN on a slab", "program": "dft", "known_error": "In our r²SCAN tests, work functions were 0.2 eV too low on average and up to 0.7 (37 faces of 16 crystals), and five elements' mean surface energies within 21% of measurement; compounds' are untested."}, "notes": ["The surface stress is rough: in our test on one face of a metal, it went from 0.8 to 1.9 N/m with the mesh and the thickness.", "The cut breaks 30.7 Nb–Si (2.72 Å), 15.3 Nb–Nb (3.25 Å) and 15.3 Si–Si (2.39 Å) bonds per nm², for the two new faces together.", "The slab is bare and stoichiometric. A learned potential (PET-OMat) chose its cut and starting positions, from which r²SCAN relaxed it. A reconstruction may have been missed, and no other thickness was tried."], "structure": {"cell": {"a": 3.511, "b": 9.408, "c": 3.716}, "sites": [["Nb", "4c", 0, 0.1418, 0.25], ["Si", "4c", 0, 0.4205, 0.25]], "relaxed_in": "r²SCAN", "starting_structure": "a calculated one from the Alexandria database", "slab": {"atoms": 12, "thickness_A": 14.1, "surface_cell": {"a": 3.51, "b": 3.72, "gamma": 90.0}}}, "values": {"surface_energy_J_per_m2": 1.74, "work_function_eV": 4.56, "tensile_surface_stress_averaged_over_directions_N_per_m": 4.3, "outer_atoms_move_out_from_slab_middle_A": {"Si": 0.01}}, "ground_state": {"method": "r²SCAN", "program": "dft", "energy_above_hull_meV_per_atom": 41, "magnetic_order": "none"}, "notes_on_the_results": {"notes": ["Another cut of this face gives 1.82 J/m²."]}, "run_times": {"this_property": ["The learned potential PET-OMat, first guess at the structure, which DFT may not use (4 atoms): 7 s on 4 vCPUs (AMD EPYC).", "The learned potential PET-OMat, screening and relaxations of candidate slabs, 3 runs (at most 112 atoms): from 24 s (1 face) to 63 s (13 faces) on 16 vCPUs, summing to 1.9 min.", "r²SCAN relaxation in a fixed cell (24 atoms, 64 k-points, cell with vacuum, 6 steps): 4 s on one H100 GPU.", "r²SCAN single point (24 atoms, 121 k-points, cell with vacuum): 18 s on 16 vCPUs (AMD EPYC).", "r²SCAN single point, 2 runs (4 atoms): 21 s (3,360 k-points) and 34 s (3,267 k-points) on 4 vCPUs (Intel Xeon).", "r²SCAN relaxation in a fixed cell, 4 runs (cell with vacuum): from 14 s (12 atoms, 110 k-points, 4 steps) to 59 s (32 atoms, 48 k-points, 6 steps) on 16 vCPUs (AMD EPYC), summing to 1.8 min.", "r²SCAN single point, 6 runs: from 12 s (8 atoms, 1,694 k-points) to 51 s (32 atoms, 88 k-points, cell with vacuum) on 16 vCPUs (AMD EPYC), summing to 2.1 min.", "r²SCAN single point (4 atoms, 4,608 k-points): 22 s on 4 vCPUs (AMD EPYC).", "Together these used 1.7 vCPU-hours and 4 s of an H100.", "These runs were for 5 cuts of its faces together."]}}